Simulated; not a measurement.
{"formula": "CaF2", "space_group": "Fm-3m", "property": "the elastic constants, and the bulk, shear and Young's moduli", "method": {"name": "small strains, starting from the crystal as relaxed in revPBE+D3", "program": "our DFT code", "run_in": "revPBE+D3", "as_run": ["Our DFT code strained the relaxed crystal, in revPBE+D3."], "in_general": "The cell is strained slightly along each independent direction, its atoms are relaxed, and the elastic constants are read from the stresses, in the ground state's own method and magnetic order. The moduli are Hill's means for a dense polycrystal at 0 K. They say how a perfect crystal gives at first, and nothing of when it yields or breaks. Our DFT code, VASP or ABINIT gives the forces and stresses, and our own scripts fit the constants to them. Outside our DFT code they also relax the atoms, and they correct VASP's stress for its cutoff."}, "notes": ["Our DFT code strained the relaxed crystal, in revPBE+D3."], "structure": {"cell": {"a": 5.505}, "sites": [["Ca", "4a", 0, 0, 0], ["F", "8c", 0.25, 0.25, 0.25]], "relaxed_in": "revPBE+D3", "starting_structure": "a measured one from the Crystallography Open Database"}, "values": {"bulk_modulus_in_GPa": 76, "shear_modulus_in_GPa": 38, "Young's_modulus_in_GPa": 97}, "notes_on_the_results": {"notes": ["Elastic constants in GPa (atoms relaxed under strains of about 1%): C₁₁ = 152, C₁₂ = 37.5, C₄₄ = 28.2.", "A polycrystal, by Hill's mean: bulk modulus 75.5 GPa, shear modulus 37.6 GPa, Young's modulus 96.7 GPa, Poisson's ratio 0.29."]}, "run_times": {"this_calculation": ["Our DFT code, revPBE+D3 relaxation in a fixed cell for the elastic constants, 2 runs (3 atoms, 432 k-points): 9 s (2 steps) and 11 s (3 steps) on 4 vCPUs (Intel Xeon)."]}}